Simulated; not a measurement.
{"material": "Fd-3m MgCu₂(111) on P6/mmm NdGa₂(0001)", "family": "joints between two conductors", "design": {"substrate": "NdGa2", "film": "MgCu2", "fit": 1}, "method": "One abrupt interface between two stoichiometric slabs in vacuum, at 0 K, with the film strained to the substrate. Indices are on the axes of each space group's standard setting. Each crystal was relaxed beforehand in r²SCAN+rVV10 in VASP. The learned potential PET-MAD ranked its faces and endings, and with D3 chose the arrangement, and but for magnetic metals and some other magnets set the film's thinning and inner displacements and each slab's far face, which DFT holds as they are. r²SCAN+rVV10 in our DFT code (PAW, 480 eV, dipole correction) relaxed up to 6 Å on each side of the interface, and the same atoms of each slab alone, for up to three pairs of endings. The values are those of the pair with the highest work of separation less the cost of its two cuts, which is the potential's less what the bare slabs gain in DFT.", "check_against_measurements": {"summary": "The works were compared with published values for 30 pairs. The 6 pairs of solid elements, whose values rest on estimated surface energies, were 0.27 J/m² off (root mean square), but the 24 of a metal on a carbide, nitride or boride, mostly measured as liquid drops and then raised by 28% (the median by which the solid metals' calculated surface energies exceed their liquids' measured surface tensions), were 1.3 J/m² too high on average, and their differences hardly beat predicting none (1.15 against 1.26 J/m²). The work functions of 41 faces, nearly all of elements, were 0.31 eV off, and 0.11 eV too low on average. Works between other compounds, and the distance, are unchecked. About a fifth of the library was added after this comparison: most of its magnets, ordered alloys and semimetals, every crystal of over 24 atoms, and those with Pr, Nd or a noble gas.", "properties": {"work of separation": {"bar": "missed, with an error in a change of 1.18 J/m², against a bar of 0.45 and 1.44 for predicting no change", "least_change_taken_as_resolved": "1.45 J/m²"}, "contact potential": {"bar": "missed, with an error in a change of 0.41 eV, against a bar of 0.30 and 0.82 for predicting no change", "least_change_taken_as_resolved": "0.45 eV"}}}, "warnings": ["The 4f electrons of Nd are held in the core, as for a trivalent atom, by pslibrary's PAW files with an added f projector that was set by agreement with VASP.", "Nothing tests how far the two crystals would react in time, or whether this interface could be grown. Other faces, endings or oxygen contents can give very different values."], "substrate": {"formula": "NdGa2", "space_group": "P6/mmm", "lattice_lengths_A": [4.232, 4.232, 4.293], "face": "(0001)", "cells_in_the_ending": 1, "outer_planes_before_relaxing": "Ga₂, Nd at 2.1 Å", "on_the_relaxed_bare_face": "each element's outermost atom lies at a depth of 0.0 Å for Ga and 1.9 Å for Nd", "bare_work_function_eV": 4.36}, "film": {"formula": "MgCu2", "space_group": "Fd-3m", "lattice_lengths_A": [6.94, 6.94, 6.94], "face": "(111)", "cells_in_the_ending": 1, "outer_planes_before_relaxing": "Cu₃, Mg at 1.5 Å, Cu at 2.0 Å, Mg at 2.5 Å", "on_the_relaxed_bare_face": "each element's outermost atom lies at a depth of 0.0 Å for Cu and 1.3 Å for Mg", "note": "The lattice lengths are the unstrained crystal's, and the bare levels the strained film's.", "bare_work_function_eV": 4.5}, "fit": "3 cells of MgCu₂(111) on 4 of NdGa₂(0001), with [11-2] along [11-20], in 62.0 Å² and 90 atoms; the film is strained by −0.4% and −0.4% in the plane and +0.4% along its normal", "values": {"work_of_separation_J_per_m2": 2.63, "shortest_distance_across_A": 2.53, "contact_potential_eV": 0.15}, "standard_errors": {"work_of_separation_J_per_m2": 0.04, "contact_potential_eV": 0.38, "shortest_distance_across_A": 0.1}, "definitions": {"work_of_separation_J_per_m2": "The energy to part the interface into two relaxed slabs, with the film still strained.", "shortest_distance_across_A": "The shortest distance between an atom of the substrate and one of the film.", "contact_potential_eV": "The film's work function less the substrate's, on the bare faces that join.", "standard_errors": "Rough allowances for tied endings, a field in a slab, charge in r²SCAN's bands or a semimetal's gap on the k-mesh. They aren't statistical, and leave out the method's own error."}, "search": ["the learned potential PET-MAD, with D3's dispersion, relaxed 48 placings of 6 pairs of endings, and has a work of separation of 2.88 J/m² for this one", "NdGa₂ ends, before relaxing and in one cell of its face, in Ga₂, Nd at 2.1 Å", "MgCu₂ ends, before relaxing and in one cell of its face, in Cu₃, Mg at 1.5 Å, Cu at 2.0 Å, Mg at 2.5 Å", "the potential has no spin, and was given La in place of Nd"], "other_endings": ["in the same DFT with NdGa₂ ending in Nd, Ga₂ at 2.1 Å, which ranks 0.02 J/m² behind: contact potential +0.90 eV and work of separation 2.56 J/m², with a bare work function of 3.60 eV for NdGa₂ and Cu–Nd nearest across (its joined cell's furthest atom, of Cu, moved 0.32 Å)", "in the same DFT with MgCu₂ ending in Mg, Cu at 0.5 Å, Mg at 1.0 Å, Cu₃ at 2.5 Å, which ranks 0.29 J/m² behind: contact potential −0.37 eV and work of separation 2.34 J/m², with a bare work function of 3.99 eV for MgCu₂ and Cu–Ga nearest across (its joined cell's furthest atom, of Ga, moved 0.54 Å)", "another pair of endings ties with the first, in this ranking or in the potential's alone, so its values could have come first"], "bonding": "shortest distance across 2.53 Å (Cu–Ga, the film's atom first); contacts within 1.17 times their covalent radii and 0.7 Å of both atoms' shortest: Cu–Ga 29.0 per nm² at 2.53–2.57 Å", "structure": {"cell_A": [[8.464, 0.0, 0.0], [-4.232, 7.33, 0.0], [0.0, 0.0, 38.4]], "symbols": "Nd Ga Ga Nd Ga Ga Nd Ga Ga Nd Ga Ga Nd Ga Ga Nd Ga Ga Nd Ga Ga Nd Ga Ga Nd Ga Ga Nd Ga Ga Nd Ga Ga Nd Ga Ga Mg Cu Mg Cu Cu Cu Mg Cu Mg Cu Cu Cu Mg Cu Mg Cu Cu Cu Mg Cu Mg Cu Cu Cu Mg Cu Mg Cu Cu Cu Mg Cu Mg Cu Cu Cu Mg Cu Mg Cu Cu Cu Mg Cu Mg Cu Cu Cu Mg Cu Mg Cu Cu Cu", "substrate_atoms": 36, "positions_from_the_learned_potential_A": [[0.0, 0.0, 7.56], [0.0, 2.44, 9.54], [2.12, 1.22, 9.51], [-4.22, 7.33, 11.86], [0.0, 2.44, 14.08], [2.12, 1.22, 14.08], [0.02, 0.01, 16.31], [0.01, 2.45, 18.4], [2.11, 1.22, 18.46], [-2.11, 3.67, 7.56], [-2.11, 6.1, 9.54], [0.0, 4.88, 9.51], [-2.11, 3.66, 11.86], [-2.12, 6.11, 14.08], [0.0, 4.89, 14.08], [6.35, 3.66, 16.32], [-2.13, 6.12, 18.43], [0.01, 4.89, 18.44], [4.23, 0.0, 7.56], [4.24, 2.44, 9.54], [6.35, 1.22, 9.51], [0.01, 7.33, 11.86], [4.23, 2.44, 14.08], [6.35, 1.22, 14.08], [4.23, 0.01, 16.37], [4.26, 2.44, 18.47], [6.37, 1.23, 18.41], [2.12, 3.67, 7.56], [2.12, 6.1, 9.54], [4.24, 4.88, 9.51], [2.12, 3.66, 11.86], [2.12, 6.11, 14.08], [4.23, 4.89, 14.08], [2.12, 3.68, 16.32], [2.11, 6.1, 18.43], [4.23, 4.89, 18.4], [1.38, 0.03, 30.84], [4.2, 4.92, 30.41], [7.02, 0.03, 29.89], [4.9, 3.7, 28.41], [2.79, 4.92, 28.42], [4.9, 6.14, 28.41], [7.02, 0.03, 26.9], [1.38, 0.03, 26.42], [4.2, 4.92, 25.94], [6.32, 1.26, 24.43], [8.44, 0.03, 24.45], [2.08, 6.14, 24.43], [4.19, 4.92, 22.95], [7.04, 0.03, 22.46], [1.39, 0.02, 21.85], [3.5, 6.13, 20.51], [5.6, 4.92, 20.52], [7.73, 1.26, 20.52], [5.61, 2.48, 30.84], [4.2, 0.04, 30.41], [2.79, 2.48, 29.89], [0.67, 6.14, 28.41], [2.79, 0.03, 28.42], [4.9, 1.25, 28.41], [2.79, 2.48, 26.9], [5.61, 2.48, 26.42], [4.2, 0.04, 25.94], [2.09, 3.7, 24.46], [4.21, 2.48, 24.43], [2.09, 1.25, 24.44], [4.21, 0.02, 22.95], [2.78, 2.5, 22.48], [5.61, 2.46, 21.84], [3.51, 1.23, 20.53], [5.6, 0.03, 20.48], [3.51, 3.7, 20.51], [1.38, 4.92, 30.84], [-0.03, 2.48, 30.41], [-1.44, 4.92, 29.89], [0.67, 1.26, 28.41], [7.02, 2.48, 28.42], [0.67, 3.7, 28.41], [-1.44, 4.92, 26.9], [1.38, 4.92, 26.42], [-0.03, 2.48, 25.94], [-2.14, 6.14, 24.43], [-0.03, 4.92, 24.44], [6.32, 3.7, 24.45], [-0.03, 2.48, 22.95], [-1.45, 4.89, 22.47], [1.38, 4.93, 21.81], [-0.73, 3.68, 20.51], [1.37, 2.46, 20.52], [-0.73, 6.15, 20.49]], "relaxed_positions_A": [[0.0, 0.0, 7.56], [0.0, 2.44, 9.54], [2.12, 1.22, 9.51], [-4.22, 7.33, 11.86], [0.0, 2.44, 14.08], [2.12, 1.22, 14.08], [0.0, 0.0, 16.23], [0.0, 2.46, 18.24], [2.11, 1.23, 18.27], [-2.11, 3.67, 7.56], [-2.11, 6.1, 9.54], [0.0, 4.88, 9.51], [-2.11, 3.66, 11.86], [-2.12, 6.11, 14.08], [0.0, 4.89, 14.08], [6.35, 3.67, 16.24], [-2.13, 6.12, 18.28], [0.02, 4.89, 18.3], [4.23, 0.0, 7.56], [4.24, 2.44, 9.54], [6.35, 1.22, 9.51], [0.01, 7.33, 11.86], [4.23, 2.44, 14.08], [6.35, 1.22, 14.08], [4.23, 0.0, 16.3], [4.25, 2.45, 18.31], [6.36, 1.24, 18.26], [2.12, 3.67, 7.56], [2.12, 6.1, 9.54], [4.24, 4.88, 9.51], [2.12, 3.66, 11.86], [2.12, 6.11, 14.08], [4.23, 4.89, 14.08], [2.12, 3.66, 16.24], [2.12, 6.11, 18.25], [4.23, 4.89, 18.24], [1.38, 0.03, 30.78], [4.2, 4.91, 30.35], [7.02, 0.03, 29.84], [4.9, 3.69, 28.36], [2.79, 4.91, 28.36], [4.9, 6.13, 28.36], [7.02, 0.03, 26.84], [1.38, 0.03, 26.36], [4.2, 4.92, 25.88], [6.31, 1.25, 24.35], [8.43, 0.03, 24.38], [2.08, 6.13, 24.34], [4.19, 4.91, 22.86], [7.06, 0.01, 22.36], [1.39, 0.02, 21.75], [3.49, 6.11, 20.37], [5.6, 4.9, 20.39], [7.73, 1.24, 20.38], [5.61, 2.47, 30.78], [4.2, 0.03, 30.35], [2.79, 2.47, 29.84], [0.67, 6.14, 28.36], [2.79, 0.03, 28.36], [4.9, 1.25, 28.36], [2.79, 2.47, 26.84], [5.61, 2.47, 26.36], [4.2, 0.03, 25.88], [2.09, 3.7, 24.39], [4.2, 2.46, 24.35], [2.08, 1.25, 24.34], [4.2, 0.02, 22.86], [2.75, 2.51, 22.37], [5.6, 2.45, 21.75], [3.5, 1.22, 20.4], [5.59, 0.02, 20.36], [3.5, 3.69, 20.38], [1.38, 4.91, 30.78], [-0.03, 2.47, 30.35], [-1.45, 4.91, 29.84], [0.67, 1.25, 28.36], [7.02, 2.47, 28.36], [0.67, 3.69, 28.36], [-1.44, 4.91, 26.84], [1.38, 4.91, 26.36], [-0.03, 2.47, 25.88], [-2.15, 6.14, 24.34], [-0.03, 4.91, 24.35], [6.31, 3.69, 24.37], [-0.03, 2.46, 22.86], [-1.47, 4.86, 22.37], [1.37, 4.91, 21.73], [-0.74, 3.67, 20.38], [1.37, 2.45, 20.38], [-0.73, 6.14, 20.39]], "largest_force_eV_per_A": 0.021}, "run_times": ["structure search with the learned potential PET-MAD and D3 (90 atoms): 156 s on 16 vCPUs (AMD EPYC).", "r²SCAN+rVV10 relaxation of a slab in our DFT code, 5 runs (54 to 90 atoms): 81 to 649 s each on 16 vCPUs (Intel Xeon).", "r²SCAN+rVV10 single point of a slab in our DFT code, 5 runs (54 to 90 atoms): 71 to 332 s each on 16 vCPUs (Intel Xeon).", "r²SCAN+rVV10 relaxation of a slab in our DFT code, 2 runs (36 atoms): 191 to 315 s each on 16 vCPUs (AMD EPYC, Intel Xeon).", "r²SCAN+rVV10 single point of a slab in our DFT code, 2 runs (36 atoms): 122 to 208 s each on 16 vCPUs (AMD EPYC, Intel Xeon)."]}